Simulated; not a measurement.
{"formula": "MnNi9Ga2", "space_group": "P4/mmm", "property": "relaxed structure and formation energy", "method": {"name": "r²SCAN", "program": "dft", "known_error": "On magnetic metals in our tests, it missed measured formation enthalpies by 0.08 eV per atom and volumes by 2% on average. Its competing phases and elements may have used any of our builds. Put on one zero, their energies agreed within 0.13 meV per atom in nine of ten, but about one magnetic run in fifty ended in another state."}, "notes": ["A learned potential took the relaxation's first steps, and DFT finished it. No distortion of lower symmetry was looked for, except any that an order of spins or orbitals brings, so the crystal may be unstable against one.", "The hull is built from a list of measured and predicted phases of these elements, in the same method. Most of those were relaxed by a learned potential and then loosely by DFT, which in a few left the potential's cell as it was.", "In our tests the cohesive energies of 22 transition metals missed by 0.4 eV per atom on average, and a compound carries its elements' errors in proportion.", "The states at the Fermi level are averaged over about 0.1 eV.", "A label such as Ni1 counts that element's sites, in the structure's order.", "The formation energy is relative to antiferromagnetic δ-Mn (lower in r²SCAN than its usual form), ferromagnetic fcc Ni and α-Ga.", "Our list of phases has no other structure of this formula, so none was compared.", "The relaxed crystal is itself among the listed phases, one from the Materials Project.", "r²SCAN can give a metal moments that are too large, or that the real one lacks, and can choose the wrong order."], "values": {"formation_energy_eV_per_atom": -0.247, "energy_above_hull_meV_per_atom": 6, "cohesive_energy_eV_per_atom": 4.48, "band_gap_eV": 0.0, "states_at_fermi_level_per_eV_per_atom": 0.57, "unenhanced_sommerfeld_coefficient_mJ_per_K2_per_mol_of_atoms": 1.34, "density_g_per_cm3": 9.0, "volume_Å3_per_atom": 11.11, "magnetic_order": "ferromagnetic", "kind_of_order_is_decided_in_this_method": true, "net_moment_μB_per_formula_unit": 7.32, "dimensions_of_bonding": 3, "is_polar": false, "nearest_neighbours_Å": {"Ni–Ga": 2.5, "Ni–Ni": 2.5, "Mn–Ni": 2.51}, "neighbours": {"Mn": "12 Ni at 2.51 Å [cuboctahedron]", "Ni1": "8 Ni at 2.51 Å and 4 Mn at 2.51 Å [cuboctahedron]", "Ni2": "8 Ni (4 at 2.50 and 4 at 2.51 Å) and 4 Ga at 2.50 Å [cuboctahedron]", "Ni3": "8 Ni at 2.50 Å and 4 Ga at 2.51 Å [cuboctahedron]", "Ni4": "2 Ga at 2.50 Å, 8 Ni (2 at 2.50 and 6 at 2.51 Å) and 2 Mn at 2.51 Å [cuboctahedron]", "Ga": "12 Ni (8 at 2.50 and 4 at 2.51 Å) [cuboctahedron]"}, "shortest_distances_of_other_pairs_Å": {"Ga–Ga": 3.52, "Mn–Ga": 3.53, "Mn–Mn": 3.55}, "lowest_mixture_of_other_formulas": [{"formula": "Ni3Ga", "space_group": "Pm-3m", "share_of_atoms": 0.667, "formation_energy_eV_per_atom": -0.278, "structure_is_from": "the Materials Project"}, {"formula": "MnNi3", "space_group": "Pm-3m", "share_of_atoms": 0.333, "formation_energy_eV_per_atom": -0.203, "structure_is_from": "the Materials Project"}], "energy_above_that_mixture_meV_per_atom": 6}, "structure": {"cell": {"a": 3.548, "c": 10.586}, "sites": [["Mn", "1a", 0, 0, 0], ["Ni", "1c", 0.5, 0.5, 0], ["Ni", "2e", 0, 0.5, 0.5], ["Ni", "2h", 0.5, 0.5, 0.334], ["Ni", "4i", 0, 0.5, 0.1672], ["Ga", "2g", 0, 0, 0.3337]], "relaxed_in": "r²SCAN", "before_relaxation": {"source": "a calculated one from the Materials Project", "space_group": "P4/mmm", "cell": {"a": 3.544, "c": 10.591}, "sites": [["Mn", "1a", 0, 0, 0], ["Ni", "1c", 0.5, 0.5, 0], ["Ni", "2e", 0, 0.5, 0.5], ["Ni", "2h", 0.5, 0.5, 0.3338], ["Ni", "4i", 0, 0.5, 0.1671], ["Ga", "2g", 0, 0, 0.3338]]}}, "run_times": {"relaxation_and_ground_state": ["The learned potential PET-OMat, first guess at the structure, which DFT may not use (12 atoms): 9 s on 4 vCPUs (AMD EPYC).", "r²SCAN single point, 10 runs (spin-polarised): from 14 s (12 atoms, 100 k-points) to 89 s (24 atoms, 200 k-points, light settings) on 4 vCPUs, summing to 6.2 min.", "r²SCAN single point, 4 runs (spin-polarised): from 37 s (24 atoms, 162 k-points, light settings) to 4.7 min (48 atoms, 128 k-points, light settings) on 16 vCPUs, summing to 8.3 min.", "r²SCAN relaxation (12 atoms, 288 k-points, spin-polarised, 5 steps): 4 s on one H100 GPU.", "r²SCAN relaxation, 2 runs (spin-polarised): 26 s (24 atoms, 144 k-points, 5 steps) and 28 s (12 atoms, 726 k-points, 4 steps) on 16 vCPUs (AMD EPYC).", "r²SCAN single point, with its SCF unconverged (12 atoms, 324 k-points, spin-polarised, light settings): 3.4 min on 4 vCPUs (AMD EPYC).", "r²SCAN single point, 2 runs (spin-polarised, light settings): 22 s (24 atoms, 192 k-points) and 1.8 min (12 atoms, 324 k-points) on 16 vCPUs.", "r²SCAN single point (24 atoms, 200 k-points, spin-polarised, light settings): 80 s on 4 vCPUs (AMD EPYC 9R45).", "r²SCAN single point with band energies (12 atoms, 726 k-points, bands at 164 k-points, spin-polarised): 73 s on 4 vCPUs (Intel Xeon 6975P-C).", "Together these used 3.8 vCPU-hours and 4 s of an H100."]}}